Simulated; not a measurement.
{"property": "XPS core-level shifts at a defect", "host": "Hf₀.₅Zr₀.₅O₂ in hafnia's polar orthorhombic form, with Hf and Zr in alternate (001) planes", "formula": "HfZrO4", "space_group": "Pc", "defect": "La on a site of Zr next to a vacancy of O", "symbol": "La_Zr–v_O(-1)", "charge": -1, "series": ["Core-level shifts of the host's atoms around a guest on a site of Zr next to a vacancy of O in Hf₀.₅Zr₀.₅O₂ in hafnia's polar orthorhombic form, with Hf and Zr in alternate (001) planes"], "method": "Every value is calculated by DFT, and not measured, in the plane-wave PAW program VASP 6.6.1. The cell has 144 sites, on a lattice from r²SCAN in our DFT code, with one mean-value k-point, a cutoff of 410 eV and the PAW files Hf_sv_GW, La, O and Zr_sv. The start is the lowest state of this charge in an earlier search of many sites, shapes and spins, in r²SCAN and HSE06. Its relaxation is in the meta-GGA r²SCAN, as a closed shell. That state's bonds, charges and core levels are used to choose at most three atoms, within 5.5 Å of the defect. On that structure, r²SCAN, the screened hybrid HSE06 and the GGA PBEsol give each one's binding energy as the difference of two total energies (ΔSCF), without and with a whole core hole. Its electron leaves the cell, the valence electrons relax, and the atoms and the other core electrons are held. The hole has no spin, and there is no spin–orbit coupling. Such an energy holds a constant of the PAW file, so only its shift is given, from a reference in the same supercell. Our own code aligns each cell with the perfect one by its far atoms' core levels, and takes out the potential of a charged defect's images, as Kumagai and Oba's point charges (Phys. Rev. B 89, 195205) in the crystal's calculated static permittivity. Bader charges are from critic2, with the smooth valence density summed in the whole density's basins, so they can differ from all-electron ones. The warm-ups start from neutral atoms' density, which in a charged cell draws a harmless warning from VASP's mixer (BRMIX).", "definitions": "A positive shift is to a higher binding energy. It's that between two peaks of one sample, with one Fermi level, in the limit of few defects. A defect that moves the Fermi level also moves all the peaks together, which isn't counted. A charged defect's own potential is counted, with no screening by free carriers or by a nearby defect of the other sign. The initial-state part is from the Kohn–Sham core level in the ground state, and the screening part is the rest, which is negative where the electrons screen the hole better than at the reference. The final state is the one that an SCF with a closed shell reached, and there are no satellites, widths or intensities. Few atoms lie beside a dilute defect, so a shift doesn't show that its peak could be seen. A small v is a vacancy.", "lab_check": "This method missed its lab check, whose mark was a mean miss of 25%. On 36 shifts of a host's atom with one or two known bonds changed, r²SCAN's mean miss was 0.63 eV, or 56% of the measured shifts' mean size (59% in HSE06 and 52% in PBEsol). Of the 34 that were measured at 0.3 eV or more, it gave 33 the right sign and 1 almost no shift, but it gave the smaller shift of Si–H in silicon the wrong sign. All are lines of O, C, Si, Ge or As, so no metal's line was checked, and none was measured at a lone defect in a bulk crystal. They are of the same bond at a surface, at an interface or in a film, where its strain, screening and charge differ. Our shift was too large in 13 of the 14 where our defect was charged (mostly O–H), and too small in 15 of the 22 where it was neutral. On 6 shifts between two forms of a guest, mostly in heavily doped or implanted samples, r²SCAN's mean miss was 2.55 eV (89%), with every sign right. Most of that miss is from two shifts in SiO₂ between forms of opposite charge, which it made about 2.5 times too large.", "known_error": "In our tests in r²SCAN, a cell about twice as large moved 35 shifts at 16 charged defects by a mean 0.02 eV (1.5% of their mean size) and at most 0.08, and 12 shifts at 6 neutral ones by a mean 0.04 eV (6%) and at most 0.15, at a deep defect in silicon. A cutoff of 600 eV with harder PAW files for the light elements moved 20 shifts by a mean 0.01 eV (0.7%). Like atoms' core levels in the perfect cells differ by up to 0.04 eV, and mostly by under 0.01, so a shift of under 0.1 eV means little. Searching 61 defects again, with three times the random moves, found a lower state at 7 of their 183 stable charges (4%).", "notes": ["Any electrons in the empty site are counted in its neighbours' Bader charges, and can be shared out unevenly among like atoms, so only their sum is reliable.", "La's own line isn't given, as charge that falls into its 4f shell splits that line.", "In our tests on a few gas molecules, this PAW file for Hf, with its frozen core, made Hf 4f shifts from the HfO₂ molecule's line about 0.3 eV (19%) larger than all-electron ΔSCF's in PySCF."], "lines": [{"line": "O 1s", "atom": "O8", "which": "the O whose bonds the defect changes most, or one of several such, which is on or near a site of its own, 2.5 Å from the nearest part of the defect", "neighbours_in_r²SCAN": "2 Hf at 2.09 to 2.21 Å, 1 Zr at 2.17 Å and 1 La at 2.48 Å", "Bader_charge_in_r²SCAN_e": -1.34, "against": "the line of O on the same kind of site in the perfect crystal", "shift_eV": {"r²SCAN": -0.51, "HSE06": -0.54, "PBEsol": -0.48}, "shift_from_the_mean_line_of_all_its_sites_eV": {"r²SCAN": -0.3, "HSE06": -0.31, "PBEsol": -0.26}, "agreement_between_methods": "The three methods agree on the sign. They span 0.06 eV, or 12% of their mean size.", "parts_in_r²SCAN_eV": {"initial_state": -0.48, "screening": -0.03}, "alignment_and_images_included_in_r²SCAN_eV": -0.1, "reference_sites_in_r²SCAN": [{"is_this_atom's": true, "share": 0.25, "neighbours": "2 Hf at 2.12 to 2.24 Å and 2 Zr at 2.15 to 2.26 Å", "Bader_charge_e": -1.34, "shift_from_the_mean_eV": 0.21}, {"share": 0.25, "neighbours": "2 Hf at 2.13 to 2.25 Å and 2 Zr at 2.13 to 2.26 Å", "Bader_charge_e": -1.34, "shift_from_the_mean_eV": 0.23}, {"share": 0.25, "neighbours": "2 Hf at 2.04 to 2.13 Å and 1 Zr at 2.17 Å", "Bader_charge_e": -1.32, "shift_from_the_mean_eV": -0.22}, {"share": 0.25, "neighbours": "2 Zr at 2.04 to 2.16 Å and 1 Hf at 2.13 Å", "Bader_charge_e": -1.32, "shift_from_the_mean_eV": -0.22}]}, {"line": "Hf 4f", "atom": "Hf2", "which": "the Hf whose bonds the defect changes most, or one of several such, which is on or near a site of its own, 2.2 Å from the nearest part of the defect", "neighbours_in_r²SCAN": "6 O at 2.05 to 2.26 Å", "Bader_charge_in_r²SCAN_e": 2.15, "against": "the line of Hf in the perfect crystal", "shift_eV": {"r²SCAN": -1.07, "HSE06": -1.12, "PBEsol": -0.88}, "agreement_between_methods": "The three methods agree on the sign. They span 0.24 eV, or 23% of their mean size.", "parts_in_r²SCAN_eV": {"initial_state": -0.47, "screening": -0.6}, "alignment_and_images_included_in_r²SCAN_eV": -0.1, "reference_sites_in_r²SCAN": [{"neighbours": "7 O at 2.04 to 2.25 Å", "Bader_charge_e": 2.66}]}, {"line": "Zr 3d", "atom": "Zr3", "which": "the Zr whose bonds the defect changes most, or one of several such, which is on or near a site of its own, 2.2 Å from the nearest part of the defect", "neighbours_in_r²SCAN": "6 O at 2.03 to 2.27 Å", "Bader_charge_in_r²SCAN_e": 2.2, "against": "the line of Zr in the perfect crystal", "shift_eV": {"r²SCAN": -1.32, "HSE06": -1.48, "PBEsol": -1.13}, "agreement_between_methods": "The three methods agree on the sign. They span 0.35 eV, or 27% of their mean size.", "parts_in_r²SCAN_eV": {"initial_state": -0.62, "screening": -0.7}, "alignment_and_images_included_in_r²SCAN_eV": -0.1, "reference_sites_in_r²SCAN": [{"neighbours": "7 O at 2.04 to 2.26 Å", "Bader_charge_e": 2.67}]}], "structure_in_r²SCAN": {"shape": "One La lies on a 7-fold site of Zr, with 7 O at 2.31 to 2.84 Å. A 3-fold site of O is empty, 1.79 Å from the La. The empty site of O is of kind 4 of 4, which has 2 Zr at 2.04 to 2.16 Å and 1 Hf at 2.13 Å in the perfect crystal.", "largest_force_eV_per_Å": 0.02, "triplet_above_the_closed_shell_at_this_structure_and_k_point_eV": 0.68, "nearest_and_most_shifted_atoms": {"columns": "atom, x, y and z (Å from the defect's middle), Bader charge (e), and initial-state shift (eV; Hf 4f, O 1s and Zr 3d) from its own site in the perfect crystal, or for one of the defect's own atoms from its reference", "rows": ["La1 -0.332 0.753 0.357 +1.97 –", "Hf2 -0.141 -1.787 -2.194 +2.15 -0.47", "Zr3 2.137 -1.778 0.324 +2.20 -0.62", "O4 0.990 2.067 1.724 -1.33 -0.34", "O5 -2.386 -0.116 -0.435 -1.31 -0.33", "O6 -1.151 -0.118 2.423 -1.31 -0.40", "O7 1.190 2.082 -0.983 -1.33 -0.25", "O8 -1.632 2.401 -0.965 -1.34 -0.48", "O9 -1.780 2.347 1.708 -1.33 -0.34", "O10 1.090 -3.136 -0.951 -1.37 -0.04", "O11 2.875 -0.013 -0.366 -1.35 +0.04", "O12 1.461 -0.642 2.067 -1.36 +0.09", "O13 -1.564 -2.750 -0.936 -1.36 -0.13", "O14 1.572 -0.741 -2.887 -1.34 -0.04", "O15 -1.029 -0.046 -2.816 -1.33 -0.10", "O16 0.915 -3.151 1.655 -1.36 -0.10", "Hf17 -0.162 -1.780 2.914 +2.62 -0.27"]}, "primitive_cell_Å": ["0.0000 5.0511 0.0000", "-0.0077 0.0000 5.0781", "5.2654 0.0000 -0.0080"], "supercell_matrix": [[-2, 1, -1], [1, -2, -1], [-1, -2, 1]], "nearest_image_Å": 12.5}, "run_times": ["r²SCAN relaxation in VASP, with core levels and a triplet's single point (143 atoms): 1,198 s on 16 vCPUs (Intel Xeon).", "r²SCAN relaxation of the perfect cell in VASP, with core levels (144 atoms): 748 s on 16 vCPUs (AMD EPYC).", "r²SCAN single point in VASP, and its Bader charges in critic2, 2 runs (143 to 144 atoms): 243 to 290 s each on 16 vCPUs (AMD EPYC).", "r²SCAN single points without a core hole and with each, in VASP, from a semilocal warm-up, 4 runs (143 to 144 atoms): 438 to 1,693 s each on 16 vCPUs (AMD EPYC, Intel Xeon).", "HSE06 single point without a core hole, in VASP, from a semilocal warm-up, 2 runs (143 to 144 atoms): 1,276 to 1,415 s each on 16 vCPUs (AMD EPYC).", "HSE06 single point with a core hole, in VASP, from a semilocal warm-up, 9 runs (143 to 144 atoms): 953 to 2,419 s each on 16 vCPUs (AMD EPYC, Intel Xeon).", "PBEsol single points without a core hole and with each, in VASP, from a semilocal warm-up, 4 runs (143 to 144 atoms): 208 to 827 s each on 16 vCPUs (AMD EPYC, Intel Xeon).", "PBEsol single point without a core hole, in VASP, from a semilocal warm-up (144 atoms): 122 s on 16 vCPUs (AMD EPYC)."]}